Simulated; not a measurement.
{"formula": "LiCrGeO4", "space_group": "Imma", "property": "refractive index and optical absorption", "method": {"name": "r²SCAN+U by independent particles, moved to HSE06's gap, without excitons, local fields, phonons or spin–orbit coupling", "program": "dft", "known_error": "We have no test on magnets, and in our tests on 54 other crystals with direct gaps over 1.2 eV, it missed the refractive index measured below the gap by 3% on average."}, "notes": ["In a magnet one shift for all transitions is crude, and those within an ion's own shell, which colour many such crystals, are missing.", "The onsets share the error of HSE06's gap. In our tests on 44 magnetic insulators of 3d metals, HSE06 missed the measured gap, mostly an edge of absorption, by 0.7 eV on average, and was usually too wide.", "Coordinates of k are in the reciprocal axes of the conventional cell.", "The remaining notes are on the crystal's structure and ground state.", "In our tests on oxides, the gap in r²SCAN with a U missed measured ones by 0.5 eV on average, and was about as often too wide as too narrow.", "r²SCAN+U can choose the wrong magnetic order, or give one to a crystal that really has none."], "structure": {"cell": {"a": 5.756, "b": 5.838, "c": 8.253}, "sites": [["Li", "4e", 0, 0.25, 0.6182], ["Cr", "4a", 0, 0, 0], ["Ge", "4c", 0.25, 0.25, 0.25], ["O", "8h", 0, 0.0295, 0.242], ["O", "8i", 0.2321, 0.25, 0.0231]], "relaxed_in": "r²SCAN+U (U = 1 eV on Cr)", "starting_structure": "a calculated one, made by putting other elements into a structure from the Materials Project or the Crystallography Open Database and relaxing it with the learned potential PET-OMat"}, "values": {"refractive_index_at_long_wavelengths": 1.91, "electronic_permittivity": 3.64, "refractive_index_at_589_nm": 1.94, "refractive_index_at_589_nm_by_polarisation": {"along a": 1.92, "along b": 1.96, "along c": 1.94}, "birefringence_at_long_wavelengths": 0.03, "birefringence_at_589_nm": 0.035, "abbe_number": 42, "onset_of_direct_absorption_at_1_per_μm_eV": 5.27, "onset_above_band_gap_eV": 0.78, "onset_of_direct_absorption_at_10_per_μm_eV": 6.16, "direct_absorption_at_589_nm_per_μm": 0, "efficiency_of_an_ideal_solar_cell_0.5_μm_thick_by_direct_absorption_percent": 0.0}, "ground_state": {"method": "r²SCAN+U", "program": "dft", "energy_above_hull_meV_per_atom": 0, "magnetic_order": "antiferromagnetic"}, "notes_on_the_results": {"notes": ["Every transition is moved up by 1.39 eV, which makes the least direct gap 4.97 eV, as in HSE06. The band gap in HSE06 is 4.50 eV, and without phonons nothing is absorbed between the two.", "The transition across r²SCAN+U's least direct gap, at the zone-boundary point k = (0.5, 0.5, 0), is forbidden or nearly so: its Kane energy 2|p|²/m is under 0.01 eV. The first transition at that point whose mean Kane energy is 1 eV or more lies 2.05 eV higher.", "Some polarisation reaches 1 per μm at 5.23 eV, and at 5.43 eV all of them do, a spread of 0.20 eV. By axis, it is first reached at 5.43 eV along a, 5.23 eV along b and 5.33 eV along c.", "Up to 12 eV, the mean ε₂, smoothed by 0.1 eV, has peaks of 4.7 at 7.3 eV, 4.3 at 7.8 eV and 5.5 at 8.7 eV."]}, "run_times": {"this_property": ["HSE06 single point with band energies (14 atoms, 48 k-points, bands at 5 k-points, spin-polarised): 22 s on 16 vCPUs (AMD EPYC).", "r²SCAN+U single point with independent-particle optics (14 atoms, 320 k-points, 80-point k-mesh for the optics, 100 bands, k·p interpolation between the k-points, spin-polarised): 24 s on 16 vCPUs (AMD EPYC).", "r²SCAN+U single point with independent-particle optics (14 atoms, 320 k-points, 1 k-point for the optics, 32 empty bands, spin-polarised): 24 s on 16 vCPUs (AMD EPYC).", "Together these used 19 vCPU-minutes."]}}